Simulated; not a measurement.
{"formula": "K2Co2PdO6", "space_group": "C2/m", "property": "relaxed structure and formation energy", "method": {"name": "r²SCAN+U (U = 2.3 eV on Co)", "program": "dft", "known_error": "On oxides and halides with a U in our tests, it missed measured formation enthalpies by 0.03 eV per atom and volumes by 1% on average. Its competing phases and elements may have used any of our builds. Put on one zero, their energies agreed within 0.13 meV per atom in nine of ten, but about one magnetic run in fifty ended in another state."}, "notes": ["A learned potential took the relaxation's first steps, and DFT finished it. No distortion of lower symmetry was looked for, except any that an order of spins or orbitals brings, so the crystal may be unstable against one.", "The hull is built from a list of measured and predicted phases of these elements, in the same method. Most of those were relaxed by a learned potential and then loosely by DFT, which in a few left the potential's cell as it was.", "The energies of the metals with a U, and of O₂, F₂ and Cl₂, each have a shift that is fitted to measured formation enthalpies.", "A label such as O1 counts that element's sites, in the structure's order.", "The formation energy is relative to bcc K, Co's fitted energy, fcc Pd (ferromagnetic in r²SCAN, unlike the real metal; the moments lower that metal by about 10 meV per Pd atom) and O₂'s fitted energy.", "Our list of phases has no other structure of this formula, so none was compared.", "In a compound of low-spin Fe, Co or Ni without moments, the gap in r²SCAN+U can be too wide as well as too narrow."], "values": {"formation_energy_eV_per_atom": -1.285, "energy_above_hull_meV_per_atom": 0, "band_gap_eV": 2.23, "gap_is_direct": false, "least_direct_gap_eV": 2.38, "density_g_per_cm3": 4.89, "volume_Å3_per_atom": 12.31, "magnetic_order": "none", "dimensions_of_bonding": 3, "is_polar": false, "nearest_neighbours_Å": {"Co–O": 1.94, "Pd–O": 2.01, "K–O": 2.62}, "neighbours": {"K": "6 O (2 at 2.62, 2 at 2.66 and 2 at 2.67 Å)", "Co": "6 O at 1.94 Å [CoO₆ octahedron, angles 81 to 97°]", "Pd": "6 O at 2.01 Å [PdO₆ octahedron, angles 82 to 98°]", "O1": "2 Co at 1.94 Å, 1 Pd at 2.01 Å and 2 K at 2.67 Å", "O2": "2 Co at 1.94 Å, 1 Pd at 2.01 Å and 2 K at 2.62 and 2.66 Å"}, "shortest_distances_of_other_pairs_Å": {"Co–Co": 2.93, "K–K": 2.93, "Co–Pd": 2.93, "K–Pd": 3.46, "K–Co": 3.47}, "lowest_mixture_of_other_formulas": [{"formula": "K3Co5O10", "space_group": "P1", "share_of_atoms": 0.654, "formation_energy_eV_per_atom": -1.373, "structure_is_from": "our own calculations"}, {"formula": "KPd2O3", "space_group": "R-3m", "share_of_atoms": 0.145, "formation_energy_eV_per_atom": -0.998, "structure_is_from": "the Materials Project"}, {"formula": "K2Pd3O7", "space_group": "Pnma", "share_of_atoms": 0.109, "formation_energy_eV_per_atom": -0.974, "structure_is_by_analogy": true}, {"formula": "K2PdO3", "space_group": "P6_3/mcm", "share_of_atoms": 0.091, "formation_energy_eV_per_atom": -1.21, "structure_is_from": "Alexandria"}], "energy_above_that_mixture_meV_per_atom": -25}, "structure": {"cell": {"a": 5.079, "b": 8.812, "c": 6.277, "beta": 105.48}, "sites": [["K", "4g", 0, 0.1662, 0], ["Co", "4h", 0, 0.3338, 0.5], ["Pd", "2c", 0, 0, 0.5], ["O", "4i", 0.2908, 0, 0.3363], ["O", "8j", 0.2256, 0.1719, 0.6625]], "relaxed_in": "r²SCAN+U (U = 2.3 eV on Co)", "before_relaxation": {"source": "a guess, made by putting other elements into another crystal's structure, and relaxing or resizing it with learned potentials", "space_group": "C2/m", "cell": {"a": 5.08, "b": 8.821, "c": 6.284, "beta": 105.36}, "sites": [["K", "4g", 0, 0.1668, 0], ["Co", "4h", 0, 0.3337, 0.5], ["Pd", "2c", 0, 0, 0.5], ["O", "4i", 0.2927, 0, 0.3371], ["O", "8j", 0.2252, 0.1727, 0.6612]]}}, "notes_on_the_results": {"notes": ["Through its 6 O, Co shares edges with 3 Co and 3 Pd. Through its 6 O, Pd shares edges with 6 Co. That count leaves out K.", "The relaxed crystal is itself among the listed phases, one built by analogy with a form of K₂Tl₂PdO₆.", "This is the lowest state found from six collinear starts. With the two compared states relaxed and with the full k-points, this state lies 499 meV per Co below parallel spins.", "Occupations of the d shells' natural orbitals, out of 1 for each spin, with U = 2.3 eV on Co: Co, 0.99 × 3, 0.33 × 2 in both spins.", "A run that starts from free atoms' orbitals, with high parallel spins, ends instead in another insulating state with moments of 3.0 μB. That lies 168 meV per atom above the lowest state that a search of the orbitals finds, with both on a starting guess that a learned potential had relaxed and DFT hadn't.", "The band gap is indirect, from a point near k = (0.29, 0.04, −0.57) to a point near k = (0.53, 0, −0.5). The least direct gap lies at a point near k = (0.42, 0.04, −0.48). Here k is in the reciprocal axes of the conventional cell."]}, "run_times": {"relaxation_and_ground_state": ["The learned potential PET-OMat, first guess at the structure, which DFT may not use (11 atoms): 10 s on 4 vCPUs (Intel Xeon).", "r²SCAN+U single point, 5 runs (11 atoms): from 13 s (80 k-points, light settings) to 41 s (80 k-points, spin-polarised) on 4 vCPUs (Intel Xeon), summing to 2.1 min.", "r²SCAN+U single point, 8 runs (spin-polarised): from 9 s (11 atoms, 180 k-points, light settings) to 43 s (22 atoms, 96 k-points, light settings) on 16 vCPUs (AMD EPYC), summing to 2.2 min.", "r²SCAN+U search for the lowest filling of the orbitals, 2 runs (11 atoms, spin-polarised, light settings): 6.0 min (18 k-points) and 11 min (3×3×3 k-mesh) on 4 vCPUs (Intel Xeon).", "r²SCAN+U relaxation (11 atoms, 80 k-points, 5 steps): 19 s on 4 vCPUs (Intel Xeon).", "r²SCAN+U relaxation, 2 runs (spin-polarised, 8 steps): 15 s (11 atoms, 80 k-points) and 21 s (22 atoms, 40 k-points) on 16 vCPUs (AMD EPYC).", "r²SCAN+U single point with band energies, 2 runs (11 atoms, 320 k-points): 10 s (bands at 116 k-points) and 17 s (bands at 81 k-points) on 16 vCPUs.", "r²SCAN+U single point with band energies (11 atoms, 320 k-points, bands at 34 k-points): 24 s on 4 vCPUs (Intel Xeon).", "Together these used 2.2 vCPU-hours."]}}